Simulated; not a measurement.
{"formula": "K4NpPu3O12", "space_group": "C2/m", "property": "altermagnetism and spin splitting", "method": {"name": "r²SCAN+U (U = 1 eV on Np and 1 eV on Pu)", "program": "dft", "known_error": "Its classing of a given order agreed with a second analysis for all 137 antiferromagnets in our tests, so it is as sure as the calculated order and structure."}, "notes": ["The values leave out spin–orbit coupling.", "The remaining notes are on the crystal's structure and ground state.", "The moments on neptunium and plutonium are the spins alone, without the orbital moment, which opposes the spin and is usually as large or larger. The real moments on neptunium and plutonium, and their order, may be quite different, or they may vanish.", "With spin–orbit coupling a gap in r²SCAN+U is usually too narrow, so it needn't be nearer the real one than the gap without.", "r²SCAN+U can choose the wrong magnetic order, or give one to a crystal that really has none.", "With a U, an order of the f orbitals can distort a crystal far more than it really does."], "caution": "The crystal's structure or ground state is in some doubt; see the notes after the results.", "values": {"is_altermagnet": false, "largest_spin_moment_within_a_sphere_μB": 3.45}, "structure": {"cell": {"a": 8.546, "b": 12.094, "c": 7.4, "beta": 125.11}, "sites": [["K", "2a", 0, 0, 0], ["K", "2b", 0, 0.5, 0], ["K", "4f", 0.25, 0.25, 0.5], ["Np", "2c", 0, 0, 0.5], ["Pu", "2d", 0, 0.5, 0.5], ["Pu", "4e", 0.25, 0.25, 0], ["O", "4g", 0, 0.2433, 0], ["O", "4i", 0.231, 0, 0.4829], ["O", "8j", 0.1219, 0.3714, 0.7578], ["O", "8j", 0.1286, 0.1212, 0.7418]], "relaxed_in": "r²SCAN+U (U = 1 eV on Np and 1 eV on Pu)", "starting_structure": "a calculated one from the Alexandria database"}, "ground_state": {"method": "r²SCAN+U", "program": "dft", "energy_above_hull_meV_per_atom": 41, "magnetic_order": "antiferromagnetic"}, "notes_on_the_results": {"notes": ["In the calculated order, spins are opposed in all of the Pu2–Pu2 pairs at 4.27 Å and in all of the Np–Pu2 pairs at 4.28 Å. An element's sites are numbered as they come in the structure. The real crystal's pattern can be another.", "It isn't an altermagnet, since a translation takes one spin's atoms to the other's, which makes the two spins' bands the same at every k-point. None of the orders that were searched is one.", "The remaining notes are on the crystal's structure and ground state.", "The crystal's relaxation began in space group Im-3m with 20 atoms in the primitive cell, and didn't keep that symmetry.", "In rougher runs, whose k-points may differ, another magnetic order lies only 0.4 meV per Np or Pu atom above the one that is given, and has a gap in r²SCAN+U that is about 0.3 eV narrower.", "The ground state's band edges weren't searched for again with spin–orbit coupling, so its gap with that may be too wide."]}}